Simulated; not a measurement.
{"formula": "FeNi2Pt9", "space_group": "P4/mmm", "property": "plasma frequency and Fermi velocity", "method": {"name": "r²SCAN", "program": "The DFT code and BoltzTraP2 26.3.1", "known_error": "In our tests on 28 metals, its plasma frequencies missed the measured ones by 13% in the median and were mostly too high, most of all in the magnets Fe and FeSn, at 1.7 and 2.6 times the measured."}, "notes": ["BoltzTraP2 interpolated the bands from 13536 irreducible k-points. The sums over the Fermi surface are at 300 K, without spin–orbit coupling. The plasma frequency is Drude's, unscreened. All electrons are taken to have one mean free path λ, which isn't calculated. Correlations that make electrons heavier are left out.", "These are the figures of the magnetic order that is given, and can change much with that order.", "The remaining notes are on the crystal's structure and ground state.", "r²SCAN puts the magnetic metals Cr, Fe and Co too low in energy beside many of their compounds, so one that has been made can seem unstable, most of all where that element is among its competing phases.", "r²SCAN can give a metal moments that are too large, or that the real one lacks, and can choose the wrong order."], "structure": {"cell": {"a": 3.865, "c": 11.579}, "sites": [["Fe", "1a", 0, 0, 0], ["Ni", "2g", 0, 0, 0.3371], ["Pt", "1c", 0.5, 0.5, 0], ["Pt", "2e", 0, 0.5, 0.5], ["Pt", "2h", 0.5, 0.5, 0.3332], ["Pt", "4i", 0, 0.5, 0.1667]], "relaxed_in": "r²SCAN", "starting_structure": "a calculated one from the Alexandria database"}, "values": {"plasma_frequency_eV": 5.48, "rms_fermi_velocity_1e5_m_per_s": 3.85, "resistivity_times_mean_free_path_1e-16_ohm_m2": 7.73, "lowest_plasma_frequency_eV": 4.99, "highest_plasma_frequency_eV": 5.71, "resistivity_times_mean_free_path_along_best_axis_1e-16_ohm_m2": 7.08, "resistivity_times_mean_free_path_along_worst_axis_1e-16_ohm_m2": 9.48, "spin_polarisation_of_current_percent": 30}, "ground_state": {"method": "r²SCAN", "program": "dft", "energy_above_hull_meV_per_atom": 20, "magnetic_order": "ferromagnetic"}, "notes_on_the_results": {"notes": ["The plasma frequency is 5.71 eV in the ab plane and 4.99 along c, with a root mean square of 5.48.", "The resistivity times λ is 7.08 × 10⁻¹⁶ Ω m² in the ab plane and 9.48 along c, with a harmonic mean of 7.73.", "The mean plasma frequency is 4.41 eV for the majority spin and 3.25 eV for the minority spin, which add in squares. In these sums the two spins have 0.37 and 0.74 states per eV and atom, with root-mean-square velocities of 5.35 and 2.80 × 10⁵ m/s. With one relaxation time, the current's spin polarisation is 30%, in favour of the majority spin."]}, "run_times": {"this_property": ["r²SCAN single point with band energies, 71 runs (12 atoms, 486 k-points, spin-polarised): from 18 s (bands at 126 k-points) to 2.5 min (bands at 357 k-points) on 16 vCPUs, summing to 73 min.", "BoltzTraP2, band interpolation and Boltzmann transport, 5 runs (12 atoms): from 13 s (22 bands, 56 irreducible k-points) to 50 s (24 bands, 1,836 irreducible k-points) on 4 vCPUs (Intel Xeon), summing to 2.0 min.", "BoltzTraP2, band interpolation and Boltzmann transport, 2 runs (12 atoms, 24 bands): 3.4 min (5,066 irreducible k-points) and 23 min (13,536 irreducible k-points) on 32 vCPUs (AMD EPYC).", "Together these used 34 vCPU-hours."]}}